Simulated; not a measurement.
{"formula": "BaAs2", "space_group": "Pc", "property": "surface energy and band edges", "of": {"face": "(0 0 1)", "terminations": ["BaAs, with As at 0.25 Å beneath it as cut", "Ba, with BaAs at 0.88 Å beneath it as cut"]}, "method": {"name": "r²SCAN+rVV10 on a slab, with HSE06 for the band edges that are marked so", "program": "dft", "known_error": "In our tests on ten faces, ionisation energies were on average 0.4 eV off in HSE06 and 0.8 in r²SCAN, and up to 1.1 and 1.7 too low (MgO), and seven faces' affinities 0.3 and 0.4 eV off on average, and up to 0.9 and 1.2; the surface energy is untested."}, "notes": ["The band edges given are the crystal's own.", "Broken As–As bonds may be left dangling, and a face that rebonds can have a far lower energy and other band edges.", "The surface stress is rough: in our test on one face of a metal, it went from 0.8 to 1.9 N/m with the mesh and the thickness.", "The slab's two sides differ, so its energy and stress are their means, and any pair of numbers is in the order of the terminations.", "The slab is bare and stoichiometric. A learned potential (PET-OMat) chose its cut and starting positions, from which r²SCAN+rVV10 relaxed it, with its middle held. A reconstruction may have been missed."], "caution": "Some of these results are doubtful; see the notes after them.", "structure": {"cell": {"a": 6.58, "b": 12.606, "c": 8.099, "beta": 127.96}, "sites": [["Ba", "2a", 0, 0.0771, 0], ["Ba", "2a", 0.2791, 0.2741, 0.5697], ["Ba", "2a", 0.5516, 0.4163, 0.2027], ["As", "2a", 0.1051, 0.4885, 0.2394], ["As", "2a", 0.4305, 0.0777, 0.9055], ["As", "2a", 0.5727, 0.1083, 0.4622], ["As", "2a", 0.7189, 0.155, 0.2526], ["As", "2a", 0.8529, 0.3439, 1.0026], ["As", "2a", 0.898, 0.3467, 0.7138]], "relaxed_in": "r²SCAN+rVV10", "starting_structure": "a measured one from the Crystallography Open Database", "slab": {"atoms": 54, "thickness_A": 19.2, "surface_cell": {"a": 6.58, "b": 12.61, "gamma": 90.0}}}, "values": {"mean_surface_energy_J_per_m2": 0.65, "ionisation_energy_eV": [4.06, 3.28], "electron_affinity_eV": [3.55, 2.76], "ionisation_energy_hse06_eV": [4.19, 3.4], "electron_affinity_hse06_eV": [3.37, 2.58], "work_function_eV": [3.87, 3.08], "mean_tensile_surface_stress_averaged_over_directions_N_per_m": 0.6, "outer_atoms_move_out_from_slab_middle_A": [{"Ba": -0.17, "As": -0.15}, {"Ba": -0.55}]}, "ground_state": {"method": "r²SCAN+rVV10", "program": "dft", "energy_above_hull_meV_per_atom": 0, "magnetic_order": "none"}, "notes_on_the_results": {"notes": ["The slab has no gap, because its faces have states of their own or charge passes between them. Moments or a larger reconstruction could open a gap and lower the energy.", "HSE06 was run on a mesh that is coarse for a slab with no gap, so its band edges are less sure.", "The cut breaks 16.9 Ba–As (3.25 to 3.76 Å) and 2.4 As–As (2.42 to 2.43 Å) bonds per nm², besides 1.2 Ba–As (3.95 Å) contacts, for the two new faces together.", "Another cut of this face gives 0.63 J/m², as the mean of its two sides.", "The remaining notes are on the crystal's structure and ground state.", "At its size, the gap in r²SCAN+rVV10 is typically 20 to 40% too narrow, by our tests, and can be under half the real one."]}, "run_times": {"this_property": ["The learned potential PET-OMat, first guess at the structure, which DFT may not use (18 atoms): 10 s on 4 vCPUs (AMD EPYC).", "The learned potential PET-OMat, screening and relaxations of candidate slabs, 3 runs (at most 128 atoms): from 2.0 min (1 face) to 9.0 min (16 faces) on 16 vCPUs (AMD EPYC), summing to 13 min.", "r²SCAN+rVV10 single point, 28 runs: from 15 s (36 atoms, 4 k-points, cell with vacuum) to 3.7 min (54 atoms, 45 k-points, cell with vacuum) on 16 vCPUs (AMD EPYC), summing to 47 min.", "r²SCAN+rVV10 single point (18 atoms, 75 k-points): 65 s on 4 vCPUs (Intel Xeon 6975P-C).", "r²SCAN+rVV10 single point (18 atoms, 486 k-points): 6 s on one H100 GPU.", "r²SCAN+rVV10 single point, 3 runs: from 83 s (18 atoms, 495 k-points) to 88 s (36 atoms, 36 k-points, cell with vacuum) on 16 vCPUs (AMD EPYC), summing to 4.3 min.", "r²SCAN+rVV10 relaxation in a fixed cell, 11 runs (cell with vacuum): from 45 s (36 atoms, 8 k-points, 6 steps) to 4.1 min (54 atoms, 18 k-points, 9 steps) on 16 vCPUs (AMD EPYC), summing to 23 min.", "r²SCAN+rVV10 single point with band energies, 3 runs: from 12 s (18 atoms, 40 k-points, bands at 1 k-point) to 5.1 min (72 atoms, 12 k-points, bands at 17 k-points, cell with vacuum) on 16 vCPUs (AMD EPYC), summing to 8.2 min.", "r²SCAN+rVV10 single point with band energies (18 atoms, 32 k-points, bands at 1 k-point): 38 s on 4 vCPUs (Intel Xeon).", "HSE06 single point with band energies (18 atoms, 32 k-points, bands at 5 k-points): 65 s on 32 vCPUs (AMD EPYC).", "HSE06 single point, 5 runs (36 atoms, cell with vacuum): from 99 s (4 k-points) to 6.1 min (8 k-points) on 16 vCPUs (AMD EPYC), summing to 20 min.", "r²SCAN+rVV10 relaxation in a fixed cell, 2 runs (36 atoms, cell with vacuum): 88 s (8 k-points, 8 steps) and 1.7 min (18 k-points, 5 steps) on 16 vCPUs (AMD EPYC).", "Together these used 32 vCPU-hours and 6 s of an H100.", "These runs were for 6 cuts of its faces together."]}}